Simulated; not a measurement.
{"formula": "In2(CN2)3", "space_group": "R-3c", "property": "lattice thermal conductivity", "of": {"temperature_K": 300}, "method": {"name": "the phonons' Boltzmann equation with three-phonon, four-phonon and isotope scattering, and wave-like tunnelling between branches, on forces from r²SCAN", "program": "The DFT code, and phono3py 4.13, with our own scripts for the force constants, the four-phonon rates and the isotopes' scattering", "known_error": "In our test of r²SCAN near 300 K on 44 crystals that are bonded in three dimensions, it lay typically 13% above single crystals' measured values and 50% above polycrystals', and one in ten was off by a factor of 2. Our first tests had four-phonon rates from the quartic constants alone. With this record's method, on r²SCAN's or r²SCAN+rVV10's forces from the DFT code, 68 crystals' conductivities near 300 K lay a median of 12% above their measured values, and missed them by a factor of 1.3 on average. Most of those have no molecular ion."}, "notes": ["The crystal is taken as perfectly ordered, and any mixing of its elements on one kind of site, as in a solid solution, would usually lower the conductivity, and greatly if their masses differ widely.", "The conductivity is a mean over directions, for the perfect lattice as it is at 0 K, whether or not that survives to this temperature.", "The force constants were fitted to the forces in 64 randomly displaced supercells, with Born charges found by perturbation theory with r²SCAN.", "The strongest bonds set the cubic forces' share, which says little of a loosely held atom.", "The carriers' medians are weighted by the heat that each mode carries, and that of the free path needn't be the product of the other two. These medians follow whichever modes still carry the heat, so more scattering can raise them.", "Branches are counted from the lowest at each wavevector.", "The phonons' mesh has 441 wavevectors, and a listed mode's share of the heat is that of all its equivalent wavevectors together. The modes nearest Γ also stand for the longer waves that the mesh misses, so their shares, and those of the lowest frequencies, depend on the mesh.", "Tunnelling between branches is in the conductivity, and is left out of the shares of the heat and of the medians.", "The grains' walls are taken to scatter every phonon. The values by axis within one grain have the bulk crystal's tunnelling.", "Wavevectors q are in the reciprocal axes of the conventional cell.", "The remaining notes are on the crystal's structure and ground state.", "The gap in r²SCAN is typically 20 to 30% too narrow, by our tests."], "caution": "Some of these results are doubtful; see the notes after them.", "structure": {"cell": {"a": 6.094, "c": 28.914}, "sites": [["In", "12c", 0, 0, 0.1638], ["C", "18e", 0.303, 0, 0.25], ["N", "36f", 0.0047, 0.3987, 0.9574]], "relaxed_in": "r²SCAN", "starting_structure": "a calculated one from the Alexandria database"}, "values": {"conductivity_W_per_m_K": 7.1, "conductivity_by_axis_W_per_m_K": {"a": null, "b": null, "c": 9.5}, "isotopically_pure_conductivity_W_per_m_K": 7.1, "conductivity_in_100_nm_grains_W_per_m_K": 4.4, "conductivity_by_axis_within_one_100_nm_grain_W_per_m_K": {"a": null, "b": null, "c": 6.0}, "frequency_below_which_heat_is_carried_in_100_nm_grains_cm-1": {"50%": 71, "90%": 239}, "percent_of_heat_by_the_lowest_three_branches_in_100_nm_grains": 54, "lattice_thermal_diffusivity_mm2_per_s": 3.7, "isochoric_heat_capacity_MJ_per_m3_K": 1.91, "heat_carriers": {"median_free_path_nm": 59, "median_speed_km_per_s": 2.7, "median_lifetime_ps": 16, "percent_of_heat_capacity_that_carries_half_the_heat": 0.91}, "frequency_below_which_heat_is_carried_cm-1": {"50%": 51, "90%": 160}, "percent_of_heat_by_frequency_cm-1": {"0 to 50": 44, "50 to 100": 37, "100 to 150": 8, "150 to 200": 4, "200 to 250": 2, "250 to 300": 2, "over 300": 4}, "percent_of_heat_by_branch": {"1": 21, "2": 26, "3": 21, "4": 6, "5": 10, "6": 1, "7 to 66": 15}, "modes_that_carry_the_most_heat": [{"branch": 2, "at": "q = (1/7, 0, 1/3)", "equivalent_wavevectors": 6, "frequency_cm-1": 33, "speed_km_per_s": 3.8, "lifetime_ps": 64, "percent_of_heat": 4.5}, {"branch": 3, "at": "q = (1/7, 0, 0)", "equivalent_wavevectors": 6, "frequency_cm-1": 43, "speed_km_per_s": 4.7, "lifetime_ps": 32, "percent_of_heat": 4.1}, {"branch": 2, "at": "q = (0, 1/7, 1/3)", "equivalent_wavevectors": 6, "frequency_cm-1": 33, "speed_km_per_s": 3.6, "lifetime_ps": 57, "percent_of_heat": 3.8}, {"branch": 1, "at": "q = (1/7, 0, 0)", "equivalent_wavevectors": 6, "frequency_cm-1": 21, "speed_km_per_s": 2.2, "lifetime_ps": 110, "percent_of_heat": 3.2}, {"branch": 3, "at": "q = (0, 1/7, 1/3)", "equivalent_wavevectors": 6, "frequency_cm-1": 51, "speed_km_per_s": 5.7, "lifetime_ps": 18, "percent_of_heat": 3.0}, {"branch": 3, "at": "q = (1/7, 0, 1/3)", "equivalent_wavevectors": 6, "frequency_cm-1": 51, "speed_km_per_s": 5.5, "lifetime_ps": 16, "percent_of_heat": 2.5}, {"branch": 1, "at": "q = (1/7, 0, 1/3)", "equivalent_wavevectors": 6, "frequency_cm-1": 23, "speed_km_per_s": 2.2, "lifetime_ps": 100, "percent_of_heat": 2.4}, {"branch": 2, "at": "q = (1/7, 0, 0)", "equivalent_wavevectors": 6, "frequency_cm-1": 23, "speed_km_per_s": 2.5, "lifetime_ps": 58, "percent_of_heat": 2.2}], "heat_capacity_weighted_anharmonic_linewidth_percent_of_frequency": 2.0, "cubic_forces_at_classical_thermal_displacements_percent_of_harmonic": 15, "four_phonon_percent_of_heat_carrying_phonons_scattering": 6, "tunnelling_percent_of_conductivity": 6}, "ground_state": {"method": "r²SCAN", "program": "dft", "energy_above_hull_meV_per_atom": 0, "magnetic_order": "none"}, "notes_on_the_results": {"notes": ["The isotopes' scattering is by Tamura's formula, with each atom's density of modes from our own sum over 15,151 wavevectors, in place of phono3py's widths.", "The four-phonon rates are our own sum of the golden rule. Beside the quartic constants, their amplitude has the cubic ones in second order, which cancel much of the quartic term where stiff bonds swing.", "Resonances, which the three-phonon rates already count, are subtracted from the four-phonon ones, and a rate that then falls below zero is set to zero.", "The values along a and b aren't settled, since in the relaxation-time approximation they change by 12% between a coarser mesh of phonons and this one.", "The conductivity along c may not be converged, since the mesh of phonons has no more wavevectors along c than the coarser one that checks it.", "The conductivity would be 6% higher without four-phonon scattering, and unchanged in the relaxation-time approximation.", "Our own correction for the longest sound waves, which phono3py's mesh samples poorly, gives 12% of the conductivity.", "Tunnelling isn't calculated again for the mean values without four-phonon scattering, with one isotope of each element and in grains, but is held at 0.42 W/(m K).", "By the fitted force constants, the lowest optical mode at Γ is 58 cm⁻¹, moving the atoms mostly perpendicular to c, with 74% of its kinetic energy on In and 26% on N; and the lowest mode of the waves that double the cell, at q = (0, 0, 3/2), is 40 cm⁻¹, moving the atoms mostly perpendicular to c, with 69% of its kinetic energy on In and 25% on N. Under 40 cm⁻¹ the fit can be off by tens of cm⁻¹, and can hide a weak instability.", "A separate calculation of its harmonic spectrum, by frozen waves, found no imaginary mode at its own wavevectors."]}, "run_times": {"this_property": ["Drawing of randomly displaced supercells: 3 s on 4 vCPUs (AMD EPYC).", "r²SCAN single point, 58 runs: from 7 s (110 atoms, 2 k-points) to 23 s (110 atoms, 6 k-points) on 16 vCPUs (AMD EPYC), summing to 12 min.", "r²SCAN single point, 10 runs: from 11 s (66 atoms, 2 k-points) to 19 s (88 atoms, 2 k-points) on 4 vCPUs (AMD EPYC), summing to 2.8 min.", "r²SCAN DFPT permittivity and Born charges with their ground state (22 atoms, 49 k-points, further k-points of its own for the field's response): 22 s on 16 vCPUs (AMD EPYC).", "phono3py and our own script, phonon Boltzmann transport with three-phonon scattering and randomly sampled four-phonon processes, after a fit of force constants to given forces (22 atoms, 441 three-phonon q-points): 22 min on 16 vCPUs (AMD EPYC).", "Together these used 9.2 vCPU-hours."]}}